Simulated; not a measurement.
{"formula": "Sc8C4N", "space_group": "R-3m", "property": "dilute substitutional solute", "of": {"solute": "Cu"}, "method": {"name": "r²SCAN supercell, relaxed in a fixed cell and corrected for its strain", "program": "dft", "known_error": "In pure non-magnetic metals, plain r²SCAN missed 22 measured heats of solution by 0.13 eV on average and up to 0.5, 32 changes of volume by 0.6 Å³ and up to 3.8, with transition metals' the worst, and 18 bindings with a vacancy by 0.07 eV and up to 0.2, and all three heats at saturation were 0.3 to 0.7 eV too high; no compound was checked; no magnet was checked in this functional."}, "notes": ["One atom of Cu took the place of one of C or N or Sc in a ferromagnetic supercell of 52 atoms that repeats every 9.4 Å, and the atoms were relaxed in the fixed cell. Each of five unlike sites was calculated.", "An element's sites are numbered in the order in which the structure lists them.", "The remaining notes are on the crystal's structure and ground state.", "r²SCAN can give a metal moments that are too large, or that the real one lacks, and can choose the wrong order."], "caution": "Some of these results are doubtful; see the notes after them.", "values": {"replaces": "C", "site": ["C", "3a", 0, 0, 0], "heat_of_solution_from_its_element_eV": 0.3, "chemical_potential_of_the_replaced_atom_for_that_heat_from_its_element_eV": -1.01, "heat_of_solution_at_saturation_eV": 0.57, "change_of_volume_Å3_per_solute_atom": 12.0}, "structure": {"cell": {"a": 6.624, "c": 16.251}, "sites": [["Sc", "6c", 0, 0, 0.2607], ["Sc", "18h", 0.1608, 0.8392, 0.589], ["C", "3a", 0, 0, 0], ["C", "9e", 0.5, 0, 0], ["N", "3b", 0, 0, 0.5]], "relaxed_in": "r²SCAN", "starting_structure": "a calculated one from the Alexandria database"}, "ground_state": {"method": "r²SCAN", "program": "dft", "energy_above_hull_meV_per_atom": 36, "magnetic_order": "ferromagnetic", "kind_of_order_is_decided_in_this_method": false}, "notes_on_the_results": {"notes": ["Its heat of solution on C1 is 0.30 eV, counted from fcc Cu (space group Fm-3m). By these energies the host lies above a mixture of other phases, and so can't grow in equilibrium. The conditions that those would set stand in for its growth, with a chemical potential, counted from the element at 0 K, of −1.01 eV for C. The heat would be 0.40 eV on N, 1.27 eV on Sc1, 2.16 eV on C2 and 2.68 eV on Sc2. At saturation the heat on C1 is 0.57 eV, with chemical potentials, counted from the elements at 0 K, of −0.27 eV for Cu and −1.01 eV for C, in equilibrium with solid Sc₂C (structure by analogy), solid Sc₄C₃ from the Materials Project and solid Sc₃Cu₃C (structure by analogy). That heat depends on how stable solid Sc₂C and solid Sc₃Cu₃C really are, for which only a predicted structure was used. The higher the heat at saturation, the less dissolves. The host lies 36 meV per atom above its competing phases of other formulas, and is taken as level with them for the chemical potentials, which is a convention: setting them by the host and some of those phases could move a heat by many times that much.", "With the Cu on C1, relaxing moves the nearest atoms: 6 Sc by 0.23 Å outwards. The Cu stays on the site, and as nearest neighbours has 6 Sc at 2.58 Å. By the cell's stress and the host's bulk modulus, each atom of Cu would swell the crystal by 12.0 Å³, or 76% of a mean atom's volume. For the fixed cell's strain, 0.05 eV has been taken off its energy there. For a large misfit, larger cells changed the heats by up to 0.2 eV in our three tests, and may change them by more. The Cu has next to no moment. It changes the crystal's net moment by −2.82 μB.", "On N the Cu would change the volume by +16.8 Å³, and has 6 Sc at 2.55 Å. On Sc1 it would change the volume by −5.7 Å³, and has 3 C at 2.17 Å. On C2 it would change the volume by +3.1 Å³, ends 0.90 Å off the site, and has 3 Sc at 2.32 to 2.41 Å and 2 C at 2.36 to 2.67 Å. On Sc2 it would change the volume by −2.7 Å³, ends 0.52 Å off the site, and has 3 C at 2.06 to 2.12 Å.", "No site between the atoms was calculated. Each cell was relaxed again after the Cu had been pushed 0.3 Å off its place, so that no symmetry could hold it. That lowered the cell's energy by 0.05 eV for the lone Cu on C2, and the results above are for that form. A lower form may still have been missed. Zero-point motion and the entropy of vibrations are left out."]}, "run_times": {"this_property": ["Choice of a supercell: 2 s on 16 vCPUs (Intel Xeon).", "r²SCAN single point (13 atoms, 784 k-points, spin-polarised): 79 s on 4 vCPUs (Intel Xeon Platinum 8375C).", "r²SCAN single point, 20 runs (spin-polarised): from 14 s (13 atoms, 784 k-points) to 20 min (52 atoms, 196 k-points) on 16 vCPUs, summing to 70 min.", "r²SCAN relaxation in a fixed cell, 18 runs (52 atoms, 3×3×3 k-mesh, spin-polarised): from 42 s (6 steps) to 11 min (9 steps) on 16 vCPUs, summing to 54 min.", "Together these used 33 vCPU-hours.", "Its runs, timed or not, include those on the perfect crystal, but not any shared ones behind its elements' energies and its competing phases."]}}